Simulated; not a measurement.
{"fragment": "SiI2N(C(CH3)(NCH3))(CH3)", "formula": "SiC4H9N2I2", "face": "CoSi(100)", "about": "Part of a network of reactions for the thermal atomic layer deposition of CoSi on itself. The slab was cut from the crystal at rev-vdW-DF2's lattice (a = 4.419 Å), and is 7.5 Å thick, with its lowest 50% of atoms held and Co and Si outermost. In rev-vdW-DF2 it had the lowest surface energy, by only 1 to 3%, of 29 endings of 6 low-index faces that aren't polar, each in its smallest cell, at chemical potentials midway between those of the film's equilibria with its two neighbouring solids. In rev-vdW-DF2's tests of this slab with Cl, CO and an adatom, a finer k-mesh than the energies' moved an energy of adsorption by up to 0.008 eV (0.5%), a wider cell (where the site was the same) by 0.005 eV (0.3%), and more held layers by 0.01 eV (0.7%), where the percentages are of those energies' mean size. The clean slab has no moment in rev-vdW-DF2, but r²SCAN+rVV10 has a magnetic state that is 20 meV an atom lower, which isn't used.", "method": "Plane-wave PAW DFT. rev-vdW-DF2 made the structures and vibrations, from starts that learned potentials proposed, and r²SCAN+rVV10, optB88-vdW and RPBE are single points on those structures. optB88-vdW is close kin to rev-vdW-DF2, so their agreement shows little, and RPBE has no dispersion, so it binds large fragments too weakly. A star marks what is adsorbed. Each fragment is alone in its cell on a clean face, where a film that grows is crowded and rough. Energies are electronic, with no zero-point energy unless they say so. The slab is Co48Si48, with its lowest 48 atoms held, in a cell of 1.17 nm² by 25 Å, with a dipole correction. Its k-mesh is 2×2 shifted for structures and 3×3 for energies, which are extrapolated from a Gaussian smearing of 0.2 eV. Each energy had a search for lower electronic states. rev-vdW-DF2's also tested for a magnet, and the other methods have spin only where it found one. Free molecules and solids were relaxed in rev-vdW-DF2 too, in cells and meshes of their own, and each method has one cutoff for them and the slab. Atoms count as bonded within 1.22 times the sum of their covalent radii plus 0.1 Å, and hollows of different stacking aren't told apart. Wavenumbers are with the slab held still, so by the reduced mass the stretch of a bond to one of its atoms is too low, by up to about half where that atom is much the lighter.", "search": "The learned potential PET-MAD relaxed 112 starts, which were made by docking it at random sites. It then tried 96 changes to the lowest. Another learned potential relaxed 144 more starts. DFT relaxed 4 of the proposed structures.", "known_errors": ["Against 9 binding energies of H, O and small molecules on Ru, Rh and Ir, derived from measurements, the mean absolute error was 0.33 eV (29% of the mean size) in rev-vdW-DF2, 0.49 (43%) in r²SCAN+rVV10, 0.33 (29%) in optB88-vdW and 0.29 (25%) in RPBE. In rev-vdW-DF2, all of them were too strong. RPBE's error is mostly that of NH₃ and two alkanes, which it binds too weakly or not at all. In rev-vdW-DF2, 7 differences between them of over 0.2 eV (0.61 on average) were 25% off, and 100% had the right sign. So rev-vdW-DF2 missed our pass mark (0.2 eV and 25%, with differences under 50% off and 85% right in sign). Trends between faces are barely tested. No measured case had a halogen, a precursor or a large ligand, or was on Mo or a compound.", "A random 75 early fragments were searched again, about three times as hard and from another seed. In rev-vdW-DF2 that found a state over 0.1 eV lower (3% of a mean formation energy) in 6 of them, by at most 0.8 eV. The larger ones among them had had about 50 to 65 starts on PET-MAD, where later ones have 112."], "first_starts_that_became_something_else_on_PET-MAD": {"SiIN(C(CH3)(NCH3))(CH3)* + I*": 44, "[CH3][N]1[C]2([CH3])[N]([CH3])[Si]12[I]* + I*": 7, "SiN(C(CH3)(NCH3))(CH3)* + 2 I*": 5, "[CH3][N]1[C]2([CH3])[N]([CH3])[Si]12([I])[I]*": 5, "others": 5}, "formation_energy_eV": {"reaction": "4 CH4(g) + 2 NH3(g) + SiH4(g) + 2 HI(g) → SiI2N(C(CH3)(NCH3))(CH3)* + 9.5 H2(g)", "rev-vdW-DF2": -0.42, "r²SCAN+rVV10": -0.2, "optB88-vdW": -0.41, "RPBE": 3.1, "range": "3.52 eV, 341% of their mean size (0.22 eV without RPBE)", "signs": "differ, but only by RPBE's"}, "in_rev-vdW-DF2": {"bonded": "N to 1 Co; N to 1 Si; Si to 2 Co and 2 Si; I to 1 Co (×2)", "bonds_to_the_slab_Å": {"N5–Co(s)": [1.94], "N11–Si(s)": [2.12], "Si16–Co(s)": [2.2, 2.3], "Si16–Si(s)": [2.64, 2.79], "I17–Co(s)": [2.67], "I18–Co(s)": [2.68]}, "own_bonds_Å": {"C1–N5": 1.47, "N5–C6": 1.3, "C6–C7": 1.5, "C6–N11": 1.43, "N11–C12": 1.49, "N11–Si16": 1.94, "Si16–I17": 2.78, "Si16–I18": 2.66}, "bader_charge_e": -0.27, "bader_charges_e": {"C1": 0.3, "N5": -1.09, "C6": 0.93, "C7": 0.02, "N11": -1.42, "C12": 0.27, "Si16": 1.15, "I17": -0.35, "I18": -0.35}, "work_function_eV": {"clean": 4.79, "with_it": 3.67}, "d_band_centre_of_the_bonded_atoms_when_clean_eV": -1.12, "largest_move_of_a_slab_atom_Å": 0.3, "wavenumbers_cm-1": "34 39 54 70 80 91 100 107 136 175 181 193 215 231 247 258 296 304 344 381 398 417 530 570 630 781 939 985 1002 1062 1071 1087 1109 1131 1220 1350 1376 1389 1406 1414 1419 1432 1442 1447 1563 2918 2929 2934 2986 3005 3013 3019 3039 3054", "poses_and_their_eV_above_it_on_the_structures_mesh": [["N to 1 Co; N to 1 Si; Si to 1 Co and 1 Si", 0.0], ["N to 1 Co; N to 1 Si; Si to 2 Co and 2 Si; I to 1 Co (×2)", 0.0], ["N to 1 Co; N to 1 Si; Si to 1 Co and 1 Si; I to 1 Co", 0.02]], "structure_Å": "C1 0.00 0.00 2.73; H2 0.68 0.09 3.58; H3 -1.04 0.05 3.09; H4 0.16 0.84 2.04; N5 0.23 -1.26 1.99; C6 0.31 -2.34 2.71; C7 0.14 -2.36 4.20; H8 -0.67 -1.70 4.51; H9 1.06 -2.03 4.71; H10 -0.10 -3.37 4.55; N11 0.66 -3.56 2.05; C12 1.76 -4.25 2.78; H13 1.43 -4.64 3.75; H14 2.58 -3.53 2.92; H15 2.13 -5.08 2.17; Si16 -0.75 -4.69 1.32; I17 -2.94 -3.82 2.80; I18 -0.25 -6.95 2.62; Co(s) 0.23 -1.19 0.05; Si(s) 1.30 -3.28 0.06; Co(s) -0.30 -4.90 -0.82; Si(s) -1.95 -6.54 -0.13; Co(s) -2.72 -4.32 0.18; Co(s) 0.22 -7.41 0.02"}, "run_times": ["a search for a fragment's poses with the learned potential PET-MAD (114 atoms): 1,221 s on 16 vCPUs (AMD EPYC).", "relaxations with a learned potential, and not DFT (114 atoms): 38 s on one shared H100.", "rev-vdW-DF2 relaxation of a slab, 5 runs (96 to 114 atoms): 26 to 183 s each on 16 vCPUs (AMD EPYC).", "rev-vdW-DF2 single point on a slab, with a search for lower electronic states, 4 runs (96 to 114 atoms): 18 to 647 s each on 16 vCPUs (AMD EPYC, Intel Xeon).", "r²SCAN+rVV10 single point on a slab, with a search for lower electronic states, 2 runs (96 to 114 atoms): 173 to 243 s each on 16 vCPUs (AMD EPYC, Intel Xeon).", "optB88-vdW single point on a slab, with a search for lower electronic states, 2 runs (96 to 114 atoms): 42 to 51 s each on 16 vCPUs (AMD EPYC).", "RPBE single point on a slab, with a search for lower electronic states, 2 runs (96 to 114 atoms): 36 to 110 s each on 16 vCPUs (AMD EPYC, Intel Xeon).", "rev-vdW-DF2 force constants of an adsorbate by finite differences in the DFT code, 3 runs (114 atoms): 608 to 1,900 s each on 16 vCPUs (AMD EPYC, Intel Xeon)."]}